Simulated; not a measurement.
{"formula": "MgIn2Se2S2", "space_group": "R-3m", "property": "electronic permittivity and Born charges", "method": {"name": "HSE06 perturbation theory, with the ions held, on the structure from r²SCAN+rVV10", "program": "dft", "known_error": "In our tests of HSE06 on 19 crystals without moments, the electronic permittivity was typically 2% from the measured one, and at worst 35% too low."}, "notes": ["The indices and the reflectance, at normal incidence, hold well below the gap and above the vibrations, and the polarisability is by Clausius and Mossotti's relation. A single permittivity is a mean over directions, and the single index and the reflectance follow from the mean electronic permittivity. The principal indices are listed lowest first, and the birefringence is their spread.", "Tensors have x along a and y in the plane of a and b, and a Born tensor is that of the atom at its site's listed position, with a row for each direction of the field.", "The structure's stability wasn't tested in HSE06.", "The remaining notes are on the crystal's structure and ground state.", "The gap in r²SCAN+rVV10 is typically 20 to 30% too narrow, by our tests."], "caution": "Some of these results are doubtful; see the notes after them.", "structure": {"cell": {"a": 3.986, "c": 38.939}, "sites": [["Mg", "3a", 0, 0, 0], ["In", "6c", 0, 0, 0.2397], ["Se", "6c", 0, 0, 0.1259], ["S", "6c", 0, 0, 0.3009]], "relaxed_in": "r²SCAN+rVV10", "starting_structure": "a calculated one, made by putting other elements into a structure from the Materials Project or the Crystallography Open Database and relaxing it with the learned potential PET-OMat"}, "values": {"electronic_permittivity": 5.62, "refractive_index": 2.37, "principal_refractive_indices": [2.354, 2.38, 2.38], "birefringence": 0.026, "reflectance_below_the_gap": 0.165, "electronic_polarisability_Å3_per_formula_unit": 25.9, "electronic_permittivity_tensor": [[5.67, 0, 0], [0, 5.67, 0], [0, 0, 5.54]], "born_charges_e": [{"site": "Mg", "mean": 2.3, "tensor": [[2.47, 0, 0], [0, 2.47, 0], [0, 0, 1.95]]}, {"site": "In", "mean": 2.65, "tensor": [[2.86, 0, 0], [0, 2.86, 0], [0, 0, 2.23]]}, {"site": "Se", "mean": -1.92, "tensor": [[-2.37, 0, 0], [0, -2.37, 0], [0, 0, -1.01]]}, {"site": "S", "mean": -1.88, "tensor": [[-1.72, 0, 0], [0, -1.72, 0], [0, 0, -2.2]]}]}, "ground_state": {"method": "r²SCAN+rVV10", "program": "dft", "energy_above_hull_meV_per_atom": 9, "magnetic_order": "none"}, "notes_on_the_results": {"notes": ["Those differ slightly, which adds to the error of any difference between the runs, and can by itself fail a check.", "The field's first k-mesh was too coarse, so HSE06's response is from a finer one."]}, "run_times": {"this_property": ["HSE06 single point (7 atoms, 25 k-points): 7 s on 16 vCPUs (AMD EPYC).", "HSE06 DFPT permittivity and Born charges with their ground state (7 atoms, 25 k-points): 3.6 min on 16 vCPUs (AMD EPYC).", "r²SCAN DFPT permittivity and Born charges with their ground state (7 atoms, 25 k-points): 50 s on 4 vCPUs (AMD EPYC).", "r²SCAN DFPT permittivity and Born charges with their ground state (7 atoms, 100 k-points, further k-points of its own for the field's response): 38 s on 4 vCPUs (Intel Xeon 6975P-C).", "HSE06 DFPT permittivity and Born charges with their ground state (7 atoms, 98 k-points, further k-points of its own for the field's response): 88 s on 32 vCPUs (AMD EPYC).", "Together these used 1.9 vCPU-hours."]}}